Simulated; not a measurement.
{"formula": "Y6CP2Se3", "space_group": "C2/m", "property": "relaxed structure and formation energy", "method": {"name": "r²SCAN", "program": "dft", "known_error": "On compounds other than oxides and halides in our tests, it missed measured formation enthalpies by 0.06 eV per atom and volumes by 1.6% on average. Its competing phases and elements may have used any of our builds. Put on one zero, their energies agreed within 0.13 meV per atom in nine of ten, but about one magnetic run in fifty ended in another state."}, "notes": ["A learned potential took the relaxation's first steps, and DFT finished it. No distortion of lower symmetry was looked for, except any that an order of spins or orbitals brings, so the crystal may be unstable against one.", "The hull is built from a list of measured and predicted phases of these elements, in the same method. Most of those were relaxed by a learned potential and then loosely by DFT, which in a few left the potential's cell as it was.", "In our tests the cohesive energies of 22 transition metals missed by 0.4 eV per atom on average, and a compound carries its elements' errors in proportion.", "The states at the Fermi level are averaged over about 0.1 eV.", "A label such as Y1 counts that element's sites, in the structure's order.", "Our list of phases has no other structure of this formula, so none was compared."], "values": {"formation_energy_eV_per_atom": -1.829, "energy_above_hull_meV_per_atom": 7, "cohesive_energy_eV_per_atom": 5.72, "band_gap_eV": 0.0, "states_at_fermi_level_per_eV_per_atom": 0.3, "unenhanced_sommerfeld_coefficient_mJ_per_K2_per_mol_of_atoms": 0.72, "density_g_per_cm3": 5.21, "volume_Å3_per_atom": 22.42, "magnetic_order": "none", "dimensions_of_bonding": 3, "is_polar": false, "nearest_neighbours_Å": {"Y–C": 2.52, "Y–P": 2.76, "Y–Se": 2.87}, "neighbours": {"Y1": "1 C at 2.52 Å, 2 P at 2.77 Å, 3 Se (2 at 2.89 and 1 at 3.08 Å) and 4 Y (2 at 3.59 and 2 at 3.66 Å) [YCP₂Se₃ octahedron, angles 81 to 97°]", "Y2": "3 P (2 at 2.76 and 1 at 2.80 Å) and 3 Se (1 at 2.87 and 2 at 2.89 Å) [YP₃Se₃ octahedron]", "Y3": "2 C at 2.61 Å, 1 P at 2.79 Å, 3 Se (1 at 2.92 and 2 at 3.04 Å) and 5 Y (1 at 3.43, 2 at 3.59 and 2 at 3.66 Å) [YC₂PSe₃ octahedron, angles 81 to 98°]", "C": "6 Y (2 at 2.52 and 4 at 2.61 Å)", "P": "6 Y at 2.76 to 2.80 Å", "Se1": "6 Y (2 at 2.87 and 4 at 3.04 Å)", "Se2": "6 Y (4 at 2.89, 1 at 2.92 and 1 at 3.08 Å)"}, "lowest_mixture_of_other_formulas": [{"formula": "Y2PSe", "space_group": "R-3m", "share_of_atoms": 0.667, "formation_energy_eV_per_atom": -2.048, "structure_is_by_analogy": true}, {"formula": "Y2CSe", "space_group": "R-3m", "share_of_atoms": 0.333, "formation_energy_eV_per_atom": -1.41, "structure_is_from": "Alexandria"}], "energy_above_that_mixture_meV_per_atom": 7}, "structure": {"cell": {"a": 17.482, "b": 3.939, "c": 8.072, "beta": 104.48}, "sites": [["Y", "4i", 0.1486, 0, 0.0839], ["Y", "4i", 0.1691, 0, 0.5736], ["Y", "4i", 0.4983, 0, 0.7864], ["C", "2a", 0, 0, 0], ["P", "4i", 0.3343, 0, 0.6681], ["Se", "2c", 0, 0, 0.5], ["Se", "4i", 0.3304, 0, 0.1639]], "relaxed_in": "r²SCAN", "before_relaxation": {"source": "a calculated one from the Alexandria database", "space_group": "C2/m", "cell": {"a": 17.543, "b": 3.94, "c": 8.1, "beta": 104.61}, "sites": [["Y", "4i", 0.1483, 0, 0.084], ["Y", "4i", 0.1692, 0, 0.5727], ["Y", "4i", 0.4982, 0, 0.7868], ["C", "2a", 0, 0, 0], ["P", "4i", 0.3344, 0, 0.6683], ["Se", "2c", 0, 0, 0.5], ["Se", "4i", 0.3301, 0, 0.164]]}}, "notes_on_the_results": {"notes": ["Through its 1 C, 2 P and 3 Se, Y1 shares edges with 12 Y, and corners with 6 Y (Y–C/P/Se–Y 173 to 180°). Through its 3 P and 3 Se, Y2 shares edges with 12 Y, and corners with 6 Y (Y–P/Se–Y 173 to 180°). Through its 2 C, 1 P and 3 Se, Y3 shares edges with 12 Y, and corners with 6 Y (Y–C/P/Se–Y 176 to 180°).", "The formation energy is relative to hcp Y (ferromagnetic in r²SCAN, unlike the real metal; the moments lower that metal by about 40 meV per Y atom), graphite, black P (measured enthalpies usually start from red P or else from white P, which lies higher) and trigonal Se.", "No lower state came from starting with parallel spins."]}, "run_times": {"relaxation_and_ground_state": ["The learned potential PET-MAD, first guess at the structure, which DFT may not use (12 atoms): 11 s on 4 vCPUs (AMD EPYC).", "r²SCAN single point, 2 runs (12 atoms): 18 s (135 k-points, light settings) and 19 s (36 k-points, spin-polarised) on 4 vCPUs (AMD EPYC).", "r²SCAN single point, 3 runs (12 atoms): from 9 s (135 k-points, spin-polarised, light settings) to 13 s (405 k-points) on 16 vCPUs (AMD EPYC), summing to 32 s.", "r²SCAN relaxation (12 atoms, 160 k-points, 4 steps): 15 s on 16 vCPUs (AMD EPYC).", "r²SCAN single point with band energies (12 atoms, 200 k-points, bands at 239 k-points): 16 s on 16 vCPUs (AMD EPYC).", "Together these used 20 vCPU-minutes."]}}